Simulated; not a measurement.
{"formula": "MgFeRh2", "space_group": "Fm-3m", "property": "magnetic ground state among collinear orders", "method": {"name": "r²SCAN", "program": "dft", "known_error": "On metals of V to Ni other than oxides and halides in our tests, it told rightly whether a magnet has a net moment or is an antiferromagnet in 82 of 96, made strong magnets' net moments 14% too large on average, and gave moments to 13 of 22 that have no magnetic order. Its competing phases and elements may have used any of our builds. Put on one zero, their energies agreed within 0.13 meV per atom in nine of ten, but about one magnetic run in fifty ended in another state."}, "notes": ["The moments are spins alone, and a site's is that within a sphere whose radius is about 0.4 of its atom's shortest bond.", "Moments that are too large can reverse the polarisation's sign, as they do in iron.", "r²SCAN puts the magnetic metals Cr, Fe and Co too low in energy beside many of their compounds, so one that has been made can seem unstable, most of all where that element is among its competing phases.", "In our tests r²SCAN made most magnetic metals' net moments too large, a few by over half. A weak moment can be several times too large, and even a large one may not be real."], "caution": "Some of these results are doubtful; see the notes after them.", "values": {"magnetic_order": "ferromagnetic", "kind_of_order_is_decided_in_this_method": true, "net_moment_μB_per_formula_unit": 4.39, "magnetisation_T": 0.92, "site_moments_μB": {"Mg": -0.04, "Fe": 3.42, "Rh": 0.64}, "spin_polarisation_at_fermi_level_percent": -3, "list_of_orders": [{"order": "parallel spins", "energy_meV_per_magnetic_atom": 0}, {"order": "spins opposed in 1/4 of the Fe–Fe pairs at 4.28 Å and half at 6.05 Å", "energy_meV_per_magnetic_atom": 83}, {"order": "spins opposed in half of the Fe–Fe pairs at 4.28 Å and all at 6.05 Å", "energy_meV_per_magnetic_atom": 197}, {"order": "spins opposed in 2/3 of the Fe–Fe pairs at 4.28 Å and none at 6.05 Å", "energy_meV_per_magnetic_atom": 222}]}, "structure": {"cell": {"a": 6.053}, "sites": [["Mg", "4a", 0, 0, 0], ["Fe", "4b", 0.5, 0.5, 0.5], ["Rh", "8c", 0.25, 0.25, 0.25]], "relaxed_in": "r²SCAN", "starting_structure": "a calculated one from the Open Quantum Materials Database"}, "ground_state": {"method": "r²SCAN", "program": "dft", "energy_above_hull_meV_per_atom": 14}, "notes_on_the_results": {"notes": ["By their coarse meshes of k-points, the list's energies can be several meV off.", "The polarisation is averaged over about 0.1 eV, and is negative since it favours the minority spin.", "The crystal lies 14 meV per atom above another structure of this formula, one from OQMD in space group P4/mmm.", "This is the lowest state found from seven collinear starts. The list's distances and energies, per Fe, are from rougher runs with fewer k-points, on the structure relaxed from parallel spins. With the two compared states relaxed and with the full k-points, the best other state of short period (spins opposed in half of the pairs at 4.28 Å and all at 6.05 Å) lies 193 meV per Fe higher. An order that turns over less often, as with two layers up and two down, or unevenly, as with one spin in four, lies closer to parallel spins, at +81 meV per Fe with the full k-points, but isn't counted as the best other state. The list leaves out further states, from +242 up."]}}